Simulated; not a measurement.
{"formula": "Y4ScAl2", "space_group": "R-3m", "property": "relaxed structure and formation energy", "method": {"name": "r²SCAN", "program": "dft", "known_error": "On alloys and other crystals with few anions or none in our tests, it missed measured formation enthalpies by 0.05 eV per atom and volumes by 1.5% on average. Its competing phases and elements may have used any of our builds. Put on one zero, their energies agreed within 0.13 meV per atom in nine of ten, but about one magnetic run in fifty ended in another state."}, "notes": ["A learned potential took the relaxation's first steps, and DFT finished it. No distortion of lower symmetry was looked for, except any that an order of spins or orbitals brings, so the crystal may be unstable against one.", "The hull is built from a list of measured and predicted phases of these elements, in the same method. Most of those were relaxed by a learned potential and then loosely by DFT, which in a few left the potential's cell as it was.", "In our tests the cohesive energies of 22 transition metals missed by 0.4 eV per atom on average, and a compound carries its elements' errors in proportion.", "The states at the Fermi level are averaged over about 0.1 eV.", "A label such as Y1 counts that element's sites, in the structure's order.", "The formation energy is relative to hcp Y (ferromagnetic in r²SCAN, unlike the real metal; the moments lower that metal by about 40 meV per Y atom), hcp Sc (ferromagnetic in r²SCAN, unlike the real metal; the moments lower that metal by about 40 meV per Sc atom) and fcc Al.", "Our list of phases has no other structure of this formula, so none was compared."], "caution": "Some of these results are doubtful; see the notes after them.", "values": {"formation_energy_eV_per_atom": -0.211, "energy_above_hull_meV_per_atom": 85, "cohesive_energy_eV_per_atom": 4.17, "band_gap_eV": 0.0, "states_at_fermi_level_per_eV_per_atom": 1.01, "unenhanced_sommerfeld_coefficient_mJ_per_K2_per_mol_of_atoms": 2.38, "density_g_per_cm3": 4.02, "volume_Å3_per_atom": 26.81, "magnetic_order": "ferromagnetic", "kind_of_order_is_decided_in_this_method": true, "net_moment_μB_per_formula_unit": 2.12, "dimensions_of_bonding": 3, "is_polar": false, "nearest_neighbours_Å": {"Y–Al": 3.0, "Y–Sc": 3.25}, "neighbours": {"Y1": "4 Al (1 at 3.16 and 3 at 3.39 Å), 1 Sc at 3.25 Å and 6 Y (3 at 3.38 and 3 at 3.46 Å)", "Y2": "4 Al (3 at 3.00 and 1 at 3.17 Å), 3 Sc at 3.35 Å and 3 Y at 3.46 Å", "Sc": "8 Y (2 at 3.25 and 6 at 3.35 Å) and 6 Al at 3.42 Å", "Al": "8 Y at 3.00 to 3.39 Å and 3 Sc at 3.42 Å"}, "lowest_mixture_of_other_formulas": [{"formula": "Y2Al", "space_group": "Pnma", "share_of_atoms": 0.643, "formation_energy_eV_per_atom": -0.336, "structure_is_from": "the Materials Project"}, {"formula": "Sc2Al", "space_group": "P6_3/mmc", "share_of_atoms": 0.214, "formation_energy_eV_per_atom": -0.376, "structure_is_from": "the Materials Project"}, {"formula": "Y", "share_of_atoms": 0.143}], "energy_above_that_mixture_meV_per_atom": 85}, "structure": {"cell": {"a": 5.182, "c": 24.214}, "sites": [["Y", "6c", 0, 0, 0.1344], ["Y", "6c", 0, 0, 0.396], ["Sc", "3a", 0, 0, 0], ["Al", "6c", 0, 0, 0.2649]], "relaxed_in": "r²SCAN", "before_relaxation": {"source": "a calculated one from the Alexandria database", "space_group": "R-3m", "cell": {"a": 5.162, "c": 24.301}, "sites": [["Y", "6c", 0, 0, 0.1347], ["Y", "6c", 0, 0, 0.3951], ["Sc", "3a", 0, 0, 0], ["Al", "6c", 0, 0, 0.2646]]}}, "notes_on_the_results": {"notes": ["DFT often gives a metal weak moments that the real one lacks, so this one's may not be real."]}, "run_times": {"relaxation_and_ground_state": ["The learned potential PET-MAD, first guess at the structure, which DFT may not use (7 atoms): 10 s on 4 vCPUs (AMD EPYC).", "r²SCAN single point, 9 runs: from 12 s (7 atoms, 196 k-points, light settings) to 56 s (7 atoms, 500 k-points, spin-polarised) on 4 vCPUs, summing to 4.3 min.", "r²SCAN single point, 5 runs (spin-polarised): from 15 s (14 atoms, 128 k-points, light settings) to 45 s (28 atoms, 64 k-points, light settings) on 16 vCPUs, summing to 2.1 min.", "r²SCAN relaxation, 2 runs (spin-polarised): 13 s (7 atoms, 196 k-points, 6 steps) and 17 s (14 atoms, 120 k-points, 5 steps) on 16 vCPUs (AMD EPYC).", "r²SCAN single point (14 atoms, 98 k-points, spin-polarised, light settings): 2.2 min on 4 vCPUs (Intel Xeon).", "r²SCAN single point (14 atoms, 128 k-points, spin-polarised, light settings): 61 s on 16 vCPUs (AMD EPYC).", "r²SCAN single point with band energies (7 atoms, 512 k-points, bands at 150 k-points, spin-polarised): 16 s on 16 vCPUs (AMD EPYC).", "Together these used 90 vCPU-minutes."]}}